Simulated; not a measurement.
{"formula": "La6Zn5Si", "space_group": "Cmmm", "property": "electric field gradients and quadrupole couplings", "method": {"name": "r²SCAN", "program": "dft", "known_error": "In our tests on 74 crystals, 83 quadrupole couplings of various elements lay typically 10% from the measured ones, and within 25% four times in five, though small ones can be far off."}, "notes": ["The gradients are for atoms at rest. Vzz is the tensor's principal value of largest size. A coupling is the size of eQVzz/h, for the isotope's tabulated quadrupole moment Q (Stone, IAEA, INDC(NDS)-0833, 2021). A site's number counts its element's sites in the structure's order."], "caution": "Some of these results are doubtful; see the notes after them.", "structure": {"cell": {"a": 5.283, "b": 15.947, "c": 7.498}, "sites": [["La", "4k", 0, 0, 0.2631], ["La", "8n", 0, 0.3379, 0.2522], ["Zn", "2b", 0.5, 0, 0], ["Zn", "4i", 0, 0.1683, 0], ["Zn", "4j", 0, 0.1786, 0.5], ["Si", "2c", 0.5, 0, 0.5]], "relaxed_in": "r²SCAN", "starting_structure": "a calculated one from the Alexandria database"}, "values": {"sites": {"La1": {"Vzz_1e21_V_per_m2": 4.29, "asymmetry": 0.53, "Vzz_axis": "along b", "isotope": "139La", "quadrupole_coupling_size_MHz": 21.4, "highest_NQR_line_MHz": 4.45}, "La2": {"Vzz_1e21_V_per_m2": -3.52, "asymmetry": 0.08, "Vzz_axis": "along its bonds to Si and Zn", "isotope": "139La", "quadrupole_coupling_size_MHz": 17.5, "highest_NQR_line_MHz": 3.76}, "Zn1": {"Vzz_1e21_V_per_m2": -2.25, "asymmetry": 0.86, "isotope": "67Zn", "quadrupole_coupling_size_MHz": 6.65, "highest_NQR_line_MHz": 1.8}, "Zn2": {"Vzz_1e21_V_per_m2": -0.71, "asymmetry": 0.46, "isotope": "67Zn", "quadrupole_coupling_size_MHz": 2.1, "highest_NQR_line_MHz": 0.606}, "Zn3": {"Vzz_1e21_V_per_m2": -1.06, "asymmetry": 0.58, "isotope": "67Zn", "quadrupole_coupling_size_MHz": 3.12, "highest_NQR_line_MHz": 0.883}, "Si": {"Vzz_1e21_V_per_m2": -0.43, "asymmetry": 0.03}}}, "ground_state": {"method": "r²SCAN", "program": "dft", "energy_above_hull_meV_per_atom": 30, "magnetic_order": "none"}, "notes_on_the_results": {"notes": ["At Zn1, Zn2, Zn3 and Si, a coarser mesh of k-points may change the gradient by up to a quarter, or by 0.04 × 10²¹ V/m² where it is small.", "Where the asymmetry is near 1, Vzz's sign and axis say little."]}, "run_times": {"this_property": ["r²SCAN single point with electric field gradients, 2 runs (12 atoms): 18 s (320 k-points) and 26 s (576 k-points) on 16 vCPUs (AMD EPYC)."]}}